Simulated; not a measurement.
{"fragment": "CHC", "formula": "C2H", "covered_by": "SiCl*, 11 in the cell, or 9.4 a nm²", "face": "CoSi(100)", "about": "Part of a network of reactions for the thermal atomic layer deposition of CoSi on itself. The slab was cut from the crystal at rev-vdW-DF2's lattice (a = 4.419 Å), and is 7.5 Å thick, with its lowest 50% of atoms held and Co and Si outermost. In rev-vdW-DF2 it had the lowest surface energy, by only 1 to 3%, of 29 endings of 6 low-index faces that aren't polar, each in its smallest cell, at chemical potentials midway between those of the film's equilibria with its two neighbouring solids. In rev-vdW-DF2's tests of this slab with Cl, CO and an adatom, a finer k-mesh than the energies' moved an energy of adsorption by up to 0.008 eV (0.5%), a wider cell (where the site was the same) by 0.005 eV (0.3%), and more held layers by 0.01 eV (0.7%), where the percentages are of those energies' mean size. The clean slab has no moment in rev-vdW-DF2, but r²SCAN+rVV10 has a magnetic state that is 20 meV an atom lower, which isn't used.", "method": "Plane-wave PAW DFT in our DFT code. rev-vdW-DF2 made the structures and vibrations, from starts that learned potentials proposed, and r²SCAN+rVV10, optB88-vdW and RPBE are single points on those structures. optB88-vdW is close kin to rev-vdW-DF2, so their agreement shows little. RPBE has no dispersion, so it binds large fragments too weakly, to the slab and to each other. A star marks what is adsorbed. Energies are electronic, with no zero-point energy unless they say so. PET-MAD ran with D3 dispersion. The slab is Co48Si48, with its lowest 48 atoms held, in a cell of 1.17 nm² by 25 Å, with a dipole correction. Its k-mesh is 2×2 shifted for structures and 3×3 for energies, which are extrapolated from a Gaussian smearing of 0.2 eV. Each energy had a search for lower electronic states. rev-vdW-DF2's also tested for a magnet, and the other methods have spin only where it found one. In a bond or a structure the slab's atoms are marked (s) and the layer's (l), and z is from the slab's highest atom under the layer alone. Atoms count as bonded within 1.22 times the sum of their covalent radii plus 0.1 Å, and hollows of different stacking aren't told apart. Wavenumbers are with the slab held still, so by the reduced mass the stretch of a bond to one of its atoms is too low, by up to about half where that atom is much the lighter. The layer is held still too, so the stretch of a heavy atom's bond to one of its light atoms can be several times too low. The layer's copies are spectators, and whatever the equation names is added to them. Every structure has that same count, which stay whole on the slab but are arranged anew, and its energy is taken against the layer alone, as its own search arranged it, which needn't be the lowest way. What is added can squeeze the spectators into the rest of a small cell, which can cost more than on a wide face at this coverage. Only a metal atom that is added, bare or in a complex, may bond to spectators, and not if one of its ligands is their like. Any other bond to one counts as another species, and so as another step. Whether such a layer would form, or last at a process's temperature, isn't tested here.", "the_layer_alone_in_rev-vdW-DF2": {"copies_by_their_bonds": {"Si to 2 Co and 3 Si": 5, "Si to 1 Co and 1 Si": 4, "Si to 3 Co and 2 Si": 1, "Si to 1 Co and 2 Si": 1}, "contacts_of_bonding_length_between_copies": {"Si–Si": 8}}, "known_errors": ["Against 9 binding energies of H, O and small molecules on Ru, Rh and Ir, derived from measurements, the mean absolute error was 0.33 eV (29% of the mean size) in rev-vdW-DF2, 0.49 (43%) in r²SCAN+rVV10, 0.33 (29%) in optB88-vdW and 0.29 (25%) in RPBE. In rev-vdW-DF2, all of them were too strong. RPBE's error is mostly that of NH₃ and two alkanes, which it binds too weakly or not at all. In rev-vdW-DF2, 7 differences between them of over 0.2 eV (0.61 on average) were 25% off, and 100% had the right sign. So rev-vdW-DF2 missed our pass mark (0.2 eV and 25%, with differences under 50% off and 85% right in sign). Trends between faces are barely tested. No measured case had a halogen, a precursor or a large ligand, or was on Mo or a compound.", "That check is of clean faces. Among spectators only two values were checked, water's binding among O on Ru and CO's barrier to burning among O on Rh (with 0.44 of a layer, against the measured 0.5), and the mean absolute error was 0.18 eV (20% of the mean size) in rev-vdW-DF2, 0.33 (37%) in r²SCAN+rVV10, 0.18 (21%) in optB88-vdW and 0.27 (30%) in RPBE. These are too few for a pass.", "A lower arrangement may exist. A fragment that is no step's reactant has seldom had such a start.", "Of 161 random states and tops on covered faces, a search twice as long from another seed found one lower by over 0.1 eV for 29 (18%), by 1.12 eV at most, and only a higher one for 25. It found one for 1 of the 2 that had none.", "In 14 random cases with no spin in the narrower cells, VASP's r²SCAN+rVV10 gave the saddles' heights over their two ends within 0.008 eV of this program's on average (1.0% of their mean size), and 0.04 eV at worst."], "search": "The learned potential PET-MAD relaxed 56 starts, and then 32 changes to the lowest. Some were set aside, as a spectator broke up (22 starts); it bonded to a spectator (15 starts); a spectator rose out of contact with the slab (3 starts). Another learned potential relaxed the lowest again. DFT relaxed 5 of the proposed structures.", "reaction": "2 CH4(g) → CHC* + 3.5 H2(g)", "its_energy_eV": {"covered": {"rev-vdW-DF2": 4.65, "r²SCAN+rVV10": 5.38, "optB88-vdW": 4.38, "RPBE": 5.56, "range": "1.18 eV, 24% of their mean size (1.00 eV without RPBE)", "signs": "agree"}, "clean": {"rev-vdW-DF2": 3.26, "r²SCAN+rVV10": 3.51, "optB88-vdW": 3.22, "RPBE": 3.77}}, "rise_from_the_clean_face_eV": {"rev-vdW-DF2": 1.39, "r²SCAN+rVV10": 1.87, "optB88-vdW": 1.16, "RPBE": 1.79, "range": "0.71 eV, 46% of their mean size (0.71 eV without RPBE)", "signs": "agree"}, "in_rev-vdW-DF2": {"bonded": "C to 2 Co and 1 Si; C to 1 Co and 1 Si", "bonded_on_the_clean_face": "C to 1 Co and 1 Si; C to 1 Co", "bonds_to_the_slab_Å": {"C1–Si(s)": [1.9], "C1–Co(s)": [1.9, 2.04], "C2–Si(s)": [1.92], "C2–Co(s)": [2.14]}, "own_bonds_Å": {"C1–C2": 1.4, "C2–H3": 1.1}, "bader_charge_e": -1.54, "bader_charges_e": {"C1": -0.89, "C2": -0.71, "H3": 0.07}, "work_function_eV": {"the_layer_alone": 5.47, "with_it": 5.82}, "wavenumbers_cm-1": "359 427 472 553 586 812 1121 1207 2949", "to_the_nearest_spectators_Å": ["H3–Si(l) 2.75", "H3–Cl(l) 2.76", "C1–Si(l) 2.96"], "structure_Å": "C1 0.00 0.00 0.73; C2 0.34 1.33 1.04; H3 -0.40 1.93 1.60; Co(s) 0.00 1.00 -1.05; Si(s) -1.76 -0.27 0.07; Co(s) 0.86 -1.46 -0.13; Si(s) 1.61 2.40 0.08; Si(l) -2.42 3.76 1.24; Cl(l) -2.05 0.97 3.58; Si(l) 1.81 -2.08 1.79"}, "run_times": ["a search for a fragment's layers with the learned potential PET-MAD (132 atoms): 4,840 s on 16 vCPUs (AMD EPYC).", "anneals by molecular dynamics, and relaxations with a learned potential, and not DFT (118 atoms): 111 s on one shared H100.", "relaxations with a learned potential, and not DFT, 2 runs (118 to 121 atoms): 1 to 2 s each on one shared H100.", "rev-vdW-DF2 relaxation of a slab in our DFT code, 10 runs (118 to 121 atoms): 95 to 630 s each on 16 vCPUs (AMD EPYC, Intel Xeon).", "rev-vdW-DF2 single point on a slab in our DFT code, with a search for lower electronic states, 3 runs (118 to 121 atoms): 34 to 1,054 s each on 16 vCPUs (AMD EPYC, Intel Xeon).", "a search for a fragment's poses with the learned potential PET-MAD (99 atoms): 186 s on 16 vCPUs (AMD EPYC).", "a search for a fragment's poses among spectators with the learned potential PET-MAD (121 atoms): 609 s on 16 vCPUs (Intel Xeon).", "r²SCAN+rVV10 single point on a slab in our DFT code, with a search for lower electronic states, 2 runs (118 to 121 atoms): 214 to 224 s each on 16 vCPUs (AMD EPYC).", "optB88-vdW single point on a slab in our DFT code, with a search for lower electronic states, 2 runs (118 to 121 atoms): 107 to 126 s each on 16 vCPUs (AMD EPYC).", "RPBE single point on a slab in our DFT code, with a search for lower electronic states, 2 runs (118 to 121 atoms): 49 to 67 s each on 16 vCPUs (AMD EPYC).", "rev-vdW-DF2 force constants of an adsorbate by finite differences in our DFT code (121 atoms): 795 s on 16 vCPUs (Intel Xeon)."]}